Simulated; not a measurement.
{"formula": "Mn3Si", "space_group": "I4/mmm", "property": "magnetic moments under pressure", "method": {"name": "r²SCAN, from cells of slightly less and more volume with the shape and atoms relaxed, at 0 K", "program": "dft", "known_error": "In our tests of r²SCAN on three strongly magnetic metals, the net moment's fall with pressure was within 12% of the measured one in two of them, but three times too small in YFe₂, and in 29 crystals whose d ln m/d ln V was 1 or more, another meta-GGA found no magnetic order in half, and typically differed by a factor of two in the rest."}, "notes": ["r²SCAN can give V, Cr or Mn moments that are too large, or that the real metal lacks, and may then make it far too soft. In one test, on ten metals in which a third or more of the atoms were of those elements and had at least 1 μB, three bulk moduli were 24 to 43% below the measured ones, and the rest within 18%.", "The remaining notes are on the crystal's structure and ground state.", "r²SCAN can give a metal moments that are too large, or that the real one lacks, and can choose the wrong order.", "r²SCAN's large moments on Mn made several metals' volumes over 5% too large in our tests."], "caution": "The crystal's structure or ground state is in some doubt; see the notes after the results.", "structure": {"cell": {"a": 3.692, "c": 7.059}, "sites": [["Mn", "2a", 0, 0, 0], ["Mn", "4d", 0, 0.5, 0.25], ["Si", "2b", 0, 0, 0.5]], "relaxed_in": "r²SCAN", "starting_structure": "a calculated one from the Alexandria database"}, "values": {"log_moment_slope_with_log_volume": 1.13, "hydrostatic_bulk_modulus_GPa": 150}, "ground_state": {"method": "r²SCAN", "program": "dft", "energy_above_hull_meV_per_atom": 0, "magnetic_order": "ferrimagnetic"}, "notes_on_the_results": {"notes": ["With 2% less and more volume (steps of 0.02 in ln V), and the shape and atoms relaxed, in the same magnetic order, the pressure changes by +3.15 and −2.84 GPa, which is a bulk modulus of 150 GPa. Each 1% of volume changes a by 0.30% and c by 0.39%.", "The integral of the spin density's size, which is 2.11 μB per atom, changes by −2.27% when squeezed and by +2.26% when stretched, so d ln m/d ln V is 1.13. The net moment changes by −0.013 and +0.016 μB per formula unit.", "The remaining notes are on the crystal's structure and ground state.", "The crystal's relaxation moved far from the starting structure.", "The crystal's relaxation began in space group Immm with 4 atoms in the primitive cell, and ended within 0.03 Å of the higher symmetry of space group I4/mmm."]}, "run_times": {"this_property": ["r²SCAN relaxation in a fixed cell, 5 runs (4 atoms, 4,500 k-points, spin-polarised, 1 step): 9 to 14 s each on 16 vCPUs (AMD EPYC), summing to 56 s."]}}